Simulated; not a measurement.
{"formula": "Hf3O3N2", "space_group": "Cmc2_1", "property": "Seebeck coefficient against doping and temperature", "of": {"carriers": "holes"}, "method": {"name": "Boltzmann equation at a constant relaxation time, on HSE06's bands with spin–orbit coupling, as our own script fitted them to its levels and r²SCAN's", "program": "The DFT code and BoltzTraP2 26.3.1", "known_error": "In our only tests with gaps over 1 eV in r²SCAN, on three oxides and TiCoSb, whose gaps reach 2.2 eV, it fell short of all 14 measured coefficients, typically by a third. Our checks add no k-points between the lines that a note describes, so a value can occasionally be off by several times what they show, above all where many bands cross near an edge, as in a supercell."}, "notes": ["Each mass is that of one parabolic band with as many holes and the same conductivity or Seebeck coefficient.", "The values without an axis are for grains of all orientations side by side.", "While one sign of carrier conducts, the coefficient depends on how the relaxation time changes with energy, and not on its length. The second set of values has scattering in proportion to the density of states, which in doped crystals missed measurements by more, nearly always falling short, and sometimes had the wrong sign.", "Doping only moves the Fermi level in the static crystal's bands, which is crude at 10²¹ per cm³. Phonon drag and polarons are left out, and whether the crystal can be so doped or so heated isn't calculated.", "The remaining notes are on the crystal's structure and ground state.", "The gap in r²SCAN is typically 20 to 30% too narrow, by our tests."], "caution": "Some of these results are doubtful; see the notes after them.", "values": {"net_doping_per_cm3": [1e+18, 1e+19, 1e+20, 1e+21], "seebeck_coefficient_microvolt_per_K": {"300 K": [688, 490, 295, 122], "600 K": [767, 569, 371, 178], "900 K": [803, 605, 407, 210]}, "seebeck_coefficient_with_scattering_by_density_of_states_microvolt_per_K": {"300 K": [610, 412, 221, 63], "600 K": [714, 516, 319, 137], "900 K": [767, 569, 372, 180]}, "seebeck_coefficient_by_axis_microvolt_per_K": {"a": {"300 K": [669, 471, 276, 94], "600 K": [754, 556, 358, 170], "900 K": [832, 634, 436, null]}, "b": {"300 K": [658, 460, 264, 77], "600 K": [728, 529, 331, 137], "900 K": [781, 583, 385, 193]}, "c": {"300 K": [701, 503, 308, 137], "600 K": [778, 580, 382, 187], "900 K": [805, 606, 408, 208]}}, "conductivity_over_relaxation_time_1e18_per_ohm_m_s": {"300 K": [0.012, 0.12, 1.2, 9.7], "600 K": [0.0082, 0.082, 0.81, 7.2], "900 K": [0.0063, 0.062, 0.62, 5.7]}, "conductivity_over_relaxation_time_by_axis_1e18_per_ohm_m_s": {"a": {"300 K": [0.0033, 0.033, 0.32, 2.4], "600 K": [0.0019, 0.019, 0.19, 1.6], "900 K": [0.0015, 0.015, 0.15, null]}, "b": {"300 K": [0.0087, 0.087, 0.83, 5.7], "600 K": [0.0045, 0.045, 0.43, 3.4], "900 K": [0.0029, 0.029, 0.29, 2.4]}, "c": {"300 K": [0.023, 0.23, 2.3, 21], "600 K": [0.018, 0.18, 1.8, 17], "900 K": [0.014, 0.14, 1.4, 13]}}, "fermi_level_below_the_valence_band_top_eV": {"300 K": [-0.14, -0.08, -0.02, 0.07], "600 K": [-0.35, -0.23, -0.11, 0.03], "900 K": [-0.57, -0.39, -0.21, -0.02]}, "conductivity_mass_in_electron_masses": {"300 K": [2.4, 2.4, 2.4, 2.9], "600 K": [3.4, 3.4, 3.5, 3.9], "900 K": [4.5, 4.5, 4.6, 5.0]}, "seebeck_mass_in_electron_masses": {"300 K": [4.5, 4.5, 4.5, 4.6], "600 K": [4.2, 4.2, 4.2, 3.9], "900 K": [3.7, 3.7, 3.7, 3.5]}, "highest_power_factor_over_relaxation_time_1e10_W_per_m_K2_s": {"300 K": 15, "600 K": 23, "900 K": 25}, "doping_at_that_power_factor_per_cm3": {"300 K": 6e+20, "600 K": 9e+20, "900 K": 1e+21}, "seebeck_coefficient_at_that_power_factor_microvolt_per_K": {"300 K": 158, "600 K": 184, "900 K": 210}, "gap_of_these_bands_eV": 4.56}, "structure": {"cell": {"a": 3.939, "b": 10.621, "c": 10.708}, "sites": [["Hf", "4a", 0, 0.1362, 0], ["Hf", "4a", 0, 0.1363, 0.3851], ["Hf", "4a", 0, 0.1847, 0.6949], ["O", "4a", 0, 0.0438, 0.5631], ["O", "4a", 0, 0.2455, 0.2066], ["O", "4a", 0, 0.309, 0.8646], ["N", "4a", 0, 0.0475, 0.8316], ["N", "4a", 0, 0.294, 0.5213]], "relaxed_in": "r²SCAN", "starting_structure": "a calculated one from the Alexandria database"}, "ground_state": {"method": "r²SCAN", "program": "dft", "energy_above_hull_meV_per_atom": 89, "magnetic_order": "none"}, "notes_on_the_results": {"notes": ["The bands are r²SCAN's, corrected by a fit to HSE06's own levels at 41 k-points. Near the edges the fit misses a point that is left out of it by about 4 meV, on average.", "The bands have a gap of 4.56 eV, against a gap of 3.71 eV in r²SCAN with spin–orbit coupling.", "Within 0.3 eV of their top, the valence bands have maxima at a point near k = (0.18, 0.99, 0) (2 valleys, in one spin–orbit branch), at a point near k = (0.31, 1, 0) (2 valleys, in one spin–orbit branch, 0.02 eV lower), at a point near k = (0.2, 0.01, 0.5) (2 valleys, 0.21 eV lower), at a point near k = (0.39, 0.43, 0.5) (4 valleys, in one spin–orbit branch, 0.27 eV lower) and further off at other points. Here k is in the reciprocal axes of the conventional cell. Valleys with a barrier of under 15 meV between them count as one. Where the coupling parts the spins, a valley that is named for a point may lie beside it. Where two bands cross, the interpolation can make the crossing look like a valley.", "The sums count the calculated bands' states within 1.2 eV of the band edges, with BoltzTraP2's limit on the Fermi function's argument (fd._FD_XMAX) set to 60. For the second set, our script finds the mean squared velocity at each energy in bins of 0.005 meV, on up to eight randomly shifted k-meshes.", "BoltzTraP2 interpolated the bands from 446 k-points that symmetry leaves distinct, and misses further points near the edges by about 1 meV. The crystal's lattice planes lie up to 10.7 Å apart, so each k-point near a band edge was put on a line of 12 across the zone, at right angles to those planes. As a check, the sums were repeated with lines of half as many, and with a Fourier series that is smoother from one line to the next, each time with other random shifts. That changes the given tables of Seebeck coefficients and conductivities by 5% or less, with a coefficient's size taken as at least 86 μV/K and at most 500. Any that it changes by over 5%, or doesn't give, is null, as is an axis's coefficient wherever its conductivity is. So is any mass or power factor that rests on one, or itself changes by over 10%, or whose best doping isn't settled.", "The highest power factor is sought among the dopings of 10¹⁷ to 10²¹ per cm³ that give the coefficient the carriers' own sign, and leave the Fermi level within 0.5 eV of the gap. At 900 K it is still rising at one of those limits.", "The remaining notes are on the crystal's structure and ground state.", "The crystal lies 89 meV per atom above another structure of this formula, one from our own calculations in space group Cmc2_1 too but with its atoms arranged differently."]}, "run_times": {"this_property": ["r²SCAN+SOC single point with band energies, 7 runs (16 atoms, 48 k-points): from 15 s (bands at 4 k-points) to 63 s (bands at 55 k-points) on 16 vCPUs (Intel Xeon), summing to 5.3 min.", "Gaussian-process model of a hybrid's correction to the bands, 3 runs: 2 s each on 4 vCPUs (Intel Xeon), summing to 6 s.", "HSE06+SOC single point with band energies, 5 runs (16 atoms, 24 k-points, bands at 6 k-points, light settings): 2.7 to 7.1 min each on 32 vCPUs (Intel Xeon), summing to 21 min.", "r²SCAN+SOC single point with band energies, 4 runs (16 atoms, 48 k-points): from 62 s (bands at 70 k-points) to 75 s (bands at 69 k-points) on 16 vCPUs (Intel Xeon), summing to 4.5 min.", "BoltzTraP2, band interpolation and Boltzmann transport, 3 runs (16 atoms, 24 bands): from 46 s (446 irreducible k-points) to 64 s (247 irreducible k-points) on 4 vCPUs (Intel Xeon), summing to 2.7 min.", "BoltzTraP2, band interpolation and search for valleys (16 atoms, 24 bands, 173 irreducible k-points): 3 s on 4 vCPUs (Intel Xeon).", "Together these used 14 vCPU-hours."]}}